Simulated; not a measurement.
{"formula": "CuCd2NpO6", "space_group": "C2/m", "property": "magnetic ground state among collinear orders", "method": {"name": "r²SCAN", "program": "dft", "known_error": "On compounds of Ce, Yb and the actinides in our tests, it told rightly whether a magnet has a net moment or is an antiferromagnet in 29 of 41, and gave moments to 30 of 43 that have no magnetic order."}, "notes": ["The moments are spins alone, and a site's is that within a sphere whose radius is about 0.4 of its atom's shortest bond.", "A label such as O1 counts that element's sites, in the structure's order.", "The values with spin–orbit coupling rest on a further run, with no atom moved and the spins started along c. All the others leave it out. A small change in an actinide's spin doesn't show that the coupling matters little.", "A partly filled 5f shell has several states in r²SCAN, and a calculation can end in one that is up to 0.1 eV per atom above the lowest, with another gap and another ranking of the magnetic orders.", "The moments on neptunium are the spins alone, without the orbital moment, which opposes the spin and is usually as large or larger. The real moments on neptunium, and their order, may be quite different, or they may vanish.", "r²SCAN puts the filled 5f levels of neptunium too high and the empty ones too low, so the real gap may be much wider than r²SCAN's, as it was by 1.5 to 2 eV in our tests of three dioxides."], "caution": "Some of these results are doubtful; see the notes after them.", "values": {"magnetic_order": "antiferromagnetic", "kind_of_order_is_decided_in_this_method": true, "net_moment_μB_per_formula_unit": 0.0, "site_moments_μB": {"Cu": [0.62, -0.62], "Np": [1.04, -1.04], "O1": [0.04, -0.04]}, "with_spin_orbit": {"sizes_of_spin_moments_μB": {"Cu": 0.62, "Np": 0.96}}, "without_it_on_the_same_k_points": {"sizes_of_spin_moments_μB": {"Cu": 0.62, "Np": 1.04}}, "list_of_orders": [{"order": "the ground state's order (spins opposed in none of the Cu–Np pairs at 3.86 Å and all at 4.43 Å)", "energy_meV_per_magnetic_atom": -0.9}, {"order": "parallel spins", "energy_meV_per_magnetic_atom": 0}, {"order": "spins opposed in 1/4 of the Cu–Np pairs at 3.86 Å and all at 4.43 Å", "energy_meV_per_magnetic_atom": 5.8}, {"order": "spins opposed in half of the Cu–Np pairs at 3.86 Å and all at 4.43 Å", "energy_meV_per_magnetic_atom": 10.0}, {"order": "Cu opposed to Np (spins opposed in all of the Cu–Np pairs at 3.86 Å and all at 4.43 Å)", "energy_meV_per_magnetic_atom": 33}]}, "structure": {"cell": {"a": 10.104, "b": 5.607, "c": 5.295, "beta": 118.81}, "sites": [["Cu", "2a", 0, 0, 0], ["Cd", "4i", 0.2519, 0, 0.8098], ["Np", "2d", 0, 0.5, 0.5], ["O", "4i", 0.2971, 0, 0.4504], ["O", "8j", 0.0766, 0.2378, 0.8386]], "relaxed_in": "r²SCAN", "starting_structure": "a calculated one from the Alexandria database"}, "ground_state": {"method": "r²SCAN", "program": "dft", "energy_above_hull_meV_per_atom": 26}, "notes_on_the_results": {"notes": ["By their coarse meshes of k-points, the list's energies can be several meV off.", "Spins are parallel out to 3.86 Å, and opposed in all of the Cu–Np pairs at 4.43 Å and in none of the Cu–Cu pairs at 5.30 Å. The spins form alternating (100) layers, 4.4 Å apart. The pairs that O bridges at over 140° are Cu–O–Np at 3.86 Å (141°), all parallel.", "This is the lowest state found from 11 collinear starts. The list's distances and energies, per Cu or Np atom, are from rougher runs with fewer k-points, on the structure relaxed from parallel spins. With the full k-points, and relaxed only where that promised a gain, this state lies 1.0 meV per Cu or Np atom below parallel spins. Relaxing this order promised next to no gain, so its structure is the one to which the parallel start relaxed. The list leaves out further states, from +10.9 up."]}}